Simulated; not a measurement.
{"formula": "SmBiW2O9", "space_group": "Pnma", "property": "the band gap in LAK, TASK, mTASK or HLE17, semilocal stand-ins for a hybrid", "method": {"name": "a meta-GGA made for gaps, starting from the crystal as relaxed in r²SCAN", "program": "VASP 6.6.1", "settings": {"functional": "mTASK"}, "run_in": "mTASK", "in_general": "Each meta-GGA is self-consistent on the ground state's structure and magnetic order, without spin–orbit coupling. Against measured gaps, our mean signed errors for s–p semiconductors and for insulators over 4.5 eV were: TASK +0.1 and −0.5 eV, mTASK +0.4 and +0.5, LAK −0.2 and −2.4, HLE17 −0.3 and −1.7, and r²SCAN −0.6 and −2.5. All were low for oxides with empty d shells, and TASK averaged −0.7 in oxides and fluorides. VASP gives the levels, and our own scripts find the band edges. Any check in GPAW calls Libxc through a wrapper of our own for LAK and HLE17, and makes some of its PAW files afresh.", "caveats": ["With Tl, Pb or Bi, mTASK's gaps lay 1.0 eV over the measured ones on average in our six tests, partly for want of spin–orbit coupling.", "Our PAW files hold the 4f electrons of Sm in the core, as those of a trivalent ion, so its 4f moments and levels are left out unless a method treats that shell by name."]}, "notes": ["With Tl, Pb or Bi, mTASK's gaps lay 1.0 eV over the measured ones on average in our six tests, partly for want of spin–orbit coupling."], "structure": {"cell": {"a": 32.444, "b": 5.67, "c": 4.005}, "sites": [["Sm", "4c", 0.167, 0.25, 0.2313], ["Bi", "4c", 0.0273, 0.25, 0.8032], ["W", "4c", 0.2938, 0.25, 0.2962], ["W", "4c", 0.422, 0.25, 0.7955], ["O", "4c", 0.24, 0.25, 0.2226], ["O", "4c", 0.2978, 0.25, 0.7402], ["O", "4c", 0.4277, 0.25, 0.2397], ["O", "8d", 0.0284, 0.5228, 0.2332], ["O", "8d", 0.1114, 0.5041, 0.2325], ["O", "8d", 0.1789, 0.0237, 0.7271]], "relaxed_in": "r²SCAN", "starting_structure": "a measured one from the Crystallography Open Database"}, "values": {"band_gap_in_mTASK_in_eV": 4.1, "excess_of_the_least_direct_gap_over_the_band_gap_in_mTASK_in_eV": 0.2}, "notes_on_the_results": {"notes": ["Band gap in mTASK, by VASP, on the structure that r²SCAN gave: 4.10 eV, indirect, from a point near k = (0.5, 0.33, 0.5) to Γ. The least direct gap is 4.29 eV, at a point near k = (0, 0.2, 0). Here k is in the reciprocal axes of the conventional cell.", "Band gap in r²SCAN itself, by our DFT code in the ground state: 3.50 eV, indirect, from a point near k = (0.35, 0.35, 0.5) to Γ."]}, "run_times": {"this_calculation": ["VASP, mTASK ground state and band-edge search (52 atoms, 20 k-points): 70 min on 16 vCPUs (AMD EPYC)."]}}